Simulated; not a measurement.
{"formula": "Co3ZnC", "space_group": "Pm-3m", "property": "surface energy and work function", "of": {"face": "(1 1 0)", "terminations": ["CoZnC, with 2 Co at 1.32 Å beneath it as cut", "2 Co, with CoZnC at 1.32 Å beneath it as cut"]}, "method": {"name": "r²SCAN on a slab", "program": "dft", "known_error": "In our r²SCAN tests on four faces of Fe and Ni, work functions were 0.25 to 1.0 eV too low, and Fe's mean surface energy matched measurement; other magnets' are untested."}, "notes": ["The slab was started in the crystal's magnetic order, and no other was tried at the face.", "The surface stress is rough: in our test on one face of a metal, it went from 0.8 to 1.9 N/m with the mesh and the thickness.", "The moments are sizes, for each element's outermost atoms, however deep those lie. Each is within a sphere whose radius is about 0.4 of its atom's shortest bond, so a change in that bond at the face changes the value by that alone.", "The slab's two sides differ, so its energy and stress are their means, and any pair of numbers is in the order of the terminations.", "The slab is bare and stoichiometric. A learned potential (PET-OMat) chose its cut and starting positions, from which r²SCAN relaxed it, with its middle held. A reconstruction may have been missed, and no other thickness was tried.", "The remaining notes are on the crystal's structure and ground state.", "r²SCAN puts the magnetic metals Cr, Fe and Co too low in energy beside many of their compounds, so one that has been made can seem unstable, most of all where that element is among its competing phases.", "r²SCAN can give a metal moments that are too large, or that the real one lacks, and can choose the wrong order."], "caution": "The crystal's structure or ground state is in some doubt; see the notes after the results.", "structure": {"cell": {"a": 3.722}, "sites": [["Co", "3c", 0, 0.5, 0.5], ["Zn", "1a", 0, 0, 0], ["C", "1b", 0.5, 0.5, 0.5]], "relaxed_in": "r²SCAN", "starting_structure": "a calculated one from the Materials Project", "slab": {"atoms": 80, "thickness_A": 10.6, "surface_cell": {"a": 9.08, "b": 9.14, "gamma": 109.6}}}, "values": {"mean_surface_energy_J_per_m2": 2.29, "work_function_eV": [4.5, 4.26], "mean_tensile_surface_stress_averaged_over_directions_N_per_m": 1.5, "outer_atoms_move_out_from_slab_middle_A": [{"Zn": -0.17, "Co": -0.13, "C": 0.02}, {"Co": -0.07}], "moment_within_spheres_of_topmost_atoms_μB": [{"Co": 1.06}, {"Co": 1.65}], "their_moment_within_spheres_in_the_crystal_μB": [{"Co": 1.01}, {"Co": 1.01}]}, "ground_state": {"method": "r²SCAN", "program": "dft", "energy_above_hull_meV_per_atom": 131, "magnetic_order": "antiferromagnetic"}, "notes_on_the_results": {"notes": ["The cut breaks 30.7 Co–Co (2.61 to 2.65 Å), 30.7 Co–Zn (2.62 to 2.64 Å) and 10.2 Co–C (1.85 to 1.87 Å) bonds per nm², for the two new faces together.", "Another cut of this face gives 2.28 J/m².", "The remaining notes are on the crystal's structure and ground state.", "In its magnetic order, a distortion strains the crystal by up to 0.5%, which is averaged out in the structure that is given."]}, "run_times": {"this_property": ["The learned potential PET-OMat, first guess at the structure, which DFT may not use (20 atoms): 8 s on 4 vCPUs (Intel Xeon).", "The learned potential PET-OMat, screening and relaxations of candidate slabs, 3 runs (at most 96 atoms): from 48 s (1 face) to 60 s (3 faces) on 16 vCPUs (AMD EPYC), summing to 2.7 min.", "r²SCAN relaxation in a fixed cell, 5 runs (spin-polarised, cell with vacuum): from 71 s (40 atoms, 49 k-points, 6 steps) to 7.8 min (80 atoms, 16 k-points, 6 steps) on 16 vCPUs (AMD EPYC), summing to 23 min.", "r²SCAN single point, 9 runs (spin-polarised): from 60 s (20 atoms, 968 k-points) to 7.9 min (80 atoms, 36 k-points, cell with vacuum) on 16 vCPUs (AMD EPYC), summing to 41 min.", "Together these used 18 vCPU-hours.", "These runs were for 5 cuts of its faces together."]}}